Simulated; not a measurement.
{"material": "amorphous Si₇₃Al₂₇ oxynitride with 21% N", "nominal_atomic_percent": {"Al": 10.05, "N": 13.19, "O": 49.61, "Si": 27.16}, "how_its_cells_were_made": "The learned potential PET-MAD-S 1.6 cooled 6 melts of about 100 atoms (starting temperature 3700 to 4500 K) at 82 to 98 K/ps, with its pressure corrected to DFT's, to 45% of their starting temperature, and then to 300 K in a few ps. VASP, in r²SCAN+rVV10 without spin, then relaxed each glass's atoms and volume at 0 K. Springs kept the hot anions from pairing. So fast a quench leaves more disorder than a real glass has, and the composition may really crystallise or unmix.", "cell": "Number 3 of 6. One cell's values scatter about the glass's.", "atoms_in_the_cell": {"Al": 10, "N": 14, "O": 50, "Si": 28}, "structure": {"method": "A learned potential's quench, last relaxed in r²SCAN+rVV10 by our DFT code.", "cubic_cell_side_angstrom": 10.776, "positions_angstrom": {"Al": [[2.39, 1.15, 3.41], [0.68, 9.71, 0.01], [10.76, 0.19, 4.82], [7.83, 6.77, 1.83], [10.58, 4.79, 5.09], [10.65, 4.74, 8.18], [5.82, 2.76, 0.21], [10.6, 1.07, 1.63], [2.35, 0.65, 7.09], [5.91, 3.83, 5.89]], "N": [[5.08, 9.39, 9.83], [2.0, 2.03, 8.31], [9.28, 6.39, 0.67], [7.07, 5.24, 2.65], [0.36, 0.71, 10.65], [2.54, 7.25, 8.51], [2.81, 2.88, 3.52], [0.96, 7.82, 0.15], [5.2, 4.08, 4.28], [10.23, 4.24, 9.91], [1.15, 5.23, 1.25], [8.08, 5.66, 8.68], [3.98, 5.34, 2.51], [5.29, 6.61, 9.02]], "O": [[10.56, 6.51, 8.88], [0.47, 9.12, 4.43], [2.39, 1.2, 5.34], [2.75, 0.19, 10.12], [0.26, 9.82, 1.78], [6.09, 4.18, 9.98], [3.27, 3.43, 6.35], [2.38, 9.74, 7.46], [0.66, 0.91, 3.34], [0.59, 6.33, 5.01], [4.88, 2.94, 1.68], [5.01, 1.45, 10.18], [7.89, 2.64, 3.39], [9.11, 0.55, 4.62], [8.07, 7.72, 3.31], [6.85, 0.37, 8.02], [7.37, 1.99, 0.43], [9.62, 4.83, 6.72], [6.74, 7.67, 0.73], [2.37, 8.42, 2.9], [8.0, 6.8, 5.93], [3.63, 4.52, 8.7], [0.79, 3.38, 5.28], [3.21, 0.06, 2.42], [5.33, 0.28, 5.76], [4.44, 8.62, 1.49], [9.14, 10.04, 7.73], [5.84, 2.5, 6.95], [7.59, 4.31, 5.37], [1.42, 4.66, 7.6], [0.46, 9.16, 8.97], [8.27, 10.4, 10.15], [0.42, 0.12, 6.56], [6.7, 0.33, 3.61], [2.51, 7.86, 5.77], [5.78, 6.83, 4.38], [6.93, 9.03, 5.27], [0.03, 7.34, 2.61], [6.47, 10.29, 1.18], [9.53, 4.71, 3.74], [3.36, 6.08, 10.76], [8.79, 0.55, 1.96], [6.36, 5.01, 7.22], [0.02, 8.24, 6.73], [4.24, 0.54, 7.95], [1.82, 2.97, 10.74], [4.68, 8.46, 7.25], [4.66, 9.37, 3.98], [7.15, 8.56, 8.43], [10.52, 2.82, 1.57]], "Si": [[0.92, 7.77, 5.47], [3.67, 6.08, 9.18], [3.07, 8.33, 7.22], [0.78, 8.72, 2.82], [7.83, 10.03, 8.62], [2.82, 5.55, 1.36], [5.56, 5.53, 3.42], [7.25, 7.55, 4.68], [5.93, 10.12, 4.63], [4.31, 0.17, 9.61], [1.68, 1.51, 9.95], [5.76, 8.93, 0.62], [10.66, 9.65, 7.49], [2.57, 3.59, 7.85], [4.22, 3.6, 2.97], [5.57, 8.25, 8.62], [7.67, 0.46, 0.65], [3.7, 9.34, 2.7], [2.31, 2.93, 5.13], [8.02, 5.41, 6.78], [6.42, 5.29, 8.91], [0.13, 6.66, 1.15], [9.28, 5.68, 9.92], [5.63, 0.97, 7.17], [8.02, 4.24, 3.68], [0.45, 3.76, 0.49], [8.12, 1.06, 3.47], [1.01, 7.54, 9.27]]}}, "density": {"method": "The volume that VASP's r²SCAN+rVV10 gave after the learned potential's quench.", "known_error": "It was 4% from the measured density (root mean square) in 45 oxide glasses and dense films.", "g_per_cm3": 2.72}, "thermal_conductivity": {"method": "Calculated by the harmonic theory of Allen and Feldman, in r²SCAN+rVV10 without spin, by our plane-wave PAW DFT code. That relaxed the cell's atoms again at its volume, to 0.003 eV/Å, and found its force constants by perturbation theory, at 500 eV and Γ. They were interpolated to 4×4×4 wavevectors, with the long-ranged forces of the Born charges. A mode's diffusivity sums its couplings to the others by the heat flux, and we gave that sum's delta function a Gaussian's standard deviation of 1.5 meV, which is four spacings of the lower half of the modes. The modes have Bose–Einstein statistics, and the structure is frozen at every temperature. Anharmonicity, the long free paths of sound waves, any electrons' heat and a film's interfaces are left out.", "known_error": "It usually reads low, and it failed its check on films. For about 55 bulk oxide glasses at room temperature, it gave a median 0.8 of the measured value, and 0.65 to 1.1 for eight in ten. About a quarter of those were measured as diffusivities, which we multiplied by our own heat capacities. For 19 oxide and nitride films the median was 0.8 too, but that range was 0.5 to 1.6, and it predicted the changes between one laboratory's films no better than assuming none. In–Zn and In–Ga–Zn oxides read 0.45 to 0.75, and no oxide of Hf or Zr could be checked. Other temperatures are nearly unchecked, and the cold values can be much lower still, as Si₃N₄'s was at 100 K.", "cautions": ["Some of these results are doubtful; see the notes after them."], "at_300_k_w_per_m_k": 1.13, "along_x_y_and_z_at_300_k_w_per_m_k": [1.12, 1.1, 1.18], "by_temperature_w_per_m_k": {"100 K": 0.494, "150 K": 0.731, "200 K": 0.905, "250 K": 1.03, "300 K": 1.13, "400 K": 1.27, "500 K": 1.35, "600 K": 1.4}, "notes_on_the_results": {"cautions": ["In this cell, some interpolated modes away from Γ are imaginary, and are left out."]}}, "dielectric_response": {"method": "Perturbation theory in r²SCAN+rVV10 by our DFT code, on a shifted 2×2×2 mesh, with the ions' part from the harmonic modes at Γ. One soft mode can dominate that part in a cell.", "known_error": "These weren't themselves checked against measurements. In 356 oxide cells both constants were a median 2% above those of a method in VASP, whose static constant erred by about 25% against measured oxides. That one was 1.6 to 1.8 times too high for five of nine films with much La or Zr, and only 0.4 to 0.6 of the four highest measured constants, those of Nb₂O₅, SrTa₂O₆, LaLuO₃ and a bismuth borate.", "electronic_dielectric_constant": 2.77, "static_dielectric_constant": 7.66, "mean_born_charges_e": {"Al": 2.82, "N": -2.1, "O": -1.77, "Si": 3.2}}, "run_times": ["r²SCAN+rVV10 relaxation, perturbation theory with a field and Allen–Feldman sums in our DFT code (102 atoms): 682 s on 16 vCPUs (AMD EPYC)."]}